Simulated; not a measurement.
{"material": "amorphous SiO₂/largely crystalline HfO₂ with an oxide layer of 50% Gd and 50% Tm", "family": "dipole layers between amorphous silica and largely crystalline hafnia", "design": {"dopant": "Tm", "codopant": "Gd", "share": 50}, "added_cations_1e14_per_cm2": {"Gd": 3.63, "Tm": 3.63}, "method": "Learned potentials made this structure. NEP89 quenched the two films, and PET-MAD relaxed them, and then, with every mass set to 25 u, melted the middle of the stack at 5000 K, held it at 3200 K for 4.5 ps, cooled it to 1400 K in 9 ps and then to 100 K, and relaxed it. r²SCAN in VASP at 420 eV (PAW, Γ point, dipole correction) then relaxed it for up to 12 steps, towards 0.12 eV/Å. Atoms tagged 0 stayed where the potentials put them, and those tagged 2 moved as one body. A threshold shift is the vacuum step of a blank, which is the same stack with a layer of HfO₂, less this stack's. The learned potential is poor for open 4f shells, so it melted Y in place of Gd, and only the DFT relaxation tells the two apart. There Gd is trivalent, with its 4f electrons held in the core, so their levels are left out of the gap. The learned potential is poor for open 4f shells, so it melted Lu in place of Tm, and only the DFT relaxation tells the two apart. There Tm is trivalent, with its 4f electrons held in the core, so their levels are left out of the gap. Our DFT code has no PAW file of Eu, Gd or Yb with 4f in the core, so VASP calculated these cells. The undoped ones are our DFT code's.", "check_against_measurements": "This method missed its check: for six elements, differences between mean shifts were 0.32 V off, where 0.25 was allowed and predicting no change gives 0.44. That supports a large change's direction, and not its size. The other quantities are unchecked. Measured with Gd alone, in other stacks: about −0.35 V from a cap of unknown dose, though +0.11 V without the gate's silicon overlayer (Caraveo-Frescas et al., Applied Physics Letters, 2012). No measured shift was compared for Tm.", "limits": "There is no silicon channel, gate metal or fixed charge, and the layer was put at the interface by hand. The potentials have no explicit long-range electrostatics. PET-MAD's energies favour large dipoles more than r²SCAN's do, so it probably exaggerates differences between layers. The slab's free faces can set its gap. The melt's height is fixed by an assumed volume for each oxide, which the added thickness mostly repeats.", "note": "This is one small glass. Its step scatters from glass to glass by 0.6 to 1.2 V, depending on the layer, so only the mean of many is a prediction. A state's shares are of its weight inside VASP's PAW spheres, and another division would give other shares.", "caution": "Some of these results are doubtful; see the notes after them.", "zero_of_the_shifts": "The blank only adds HfO₂ to HfO₂, which should shift nothing, yet its vacuum step lies 0.26 ± 0.05 V from that of the stack with no layer, for an unknown cause. So the zero of these shifts is unsure by about that much, and those from the blank were mostly more negative than the measured ones.", "threshold_shift_of_all_cells_V": {"mean": -0.281, "standard_error": 0.082, "cells": 128, "mean_from_the_stack_with_no_layer": -0.016}, "r2SCAN": {"vacuum_step_hafnia_less_silica_eV": -2.014, "slab_gap_eV": 3.818, "highest_filled_state_shares": {"Si": 0.01, "O": 0.97, "Hf": 0.0, "Tm": 0.02, "Gd": 0.0}, "lowest_empty_state_shares": {"Si": 0.0, "O": 0.15, "Hf": 0.85, "Tm": 0.0, "Gd": 0.0}, "threshold_shift_V": 0.398, "largest_force_left_eV_per_angstrom": 0.162, "dopants": {"Gd": {"effective_coordination_number": 5.49, "oxygen_bond_angstrom": 2.306, "share_of_its_oxygens_on_Si": 0.33, "share_of_its_oxygens_on_Hf": 0.67}, "Tm": {"effective_coordination_number": 4.5, "oxygen_bond_angstrom": 2.174, "share_of_its_oxygens_on_Si": 0.65, "share_of_its_oxygens_on_Hf": 0.29}}, "Si_O_Si_bridges": 41, "oxygens_on_one_Si": 14, "O_O_bonds": 0}, "structure_from_the_learned_potentials": {"cell_angstrom": [10.5, 10.5, 29.0], "elements": "Si O Si O O O O O O Si O O O O Si Si O Si O Si O O O O Si O Si Si O O Si O O Si Si Si O O O Si O Si O O O Si Si Si Si O O O O O O O O O O O Si Si O O Si O O Si O O O O Hf O O O O O O O O O O O Hf Hf Hf O Hf O O O O O Hf Hf O O Hf O Hf O O O Hf O O O O Hf Hf O O Hf O O O O Hf Hf O O Hf Hf O O Hf O O Hf O O O Hf Hf O O O Hf O Hf O Hf O O O Tm O Gd O O O Tm Tm O Gd O O O O Gd O Tm Gd", "tags": "11101010110010101110000110000110000010011010110111100110111000100001110011112122211211121222111221212222121122212221211121121112211112211221222211111111111111111111", "positions_angstrom": [[5.003, 10.001, 11.256], [0.398, 0.642, 10.348], [2.673, 1.817, 14.212], [9.895, 1.526, 6.115], [5.762, 0.93, 10.908], [2.95, 8.216, 5.393], [2.984, 3.343, 14.752], [3.954, 6.67, 8.817], [9.39, 9.883, 15.234], [9.601, 0.081, 13.76], [7.539, 0.433, 5.346], [5.524, 9.154, 5.318], [1.412, 7.151, 11.729], [8.316, 4.594, 7.758], [7.7, 9.441, 11.496], [4.426, 3.384, 8.641], [0.351, 6.008, 13.792], [7.217, 4.45, 8.969], [1.842, 2.752, 10.329], [0.412, 2.685, 6.658], [1.203, 8.597, 7.304], [1.874, 0.763, 8.282], [1.94, 2.366, 6.241], [7.337, 5.848, 9.824], [8.209, 6.299, 11.117], [10.326, 4.081, 6.093], [7.068, 9.426, 5.788], [8.041, 10.284, 8.387], [0.317, 2.795, 8.287], [5.083, 8.945, 10.01], [1.747, 6.016, 12.997], [9.375, 7.399, 7.338], [2.1, 6.208, 6.887], [9.219, 7.242, 5.721], [4.06, 9.236, 6.047], [2.875, 1.327, 7.092], [8.465, 10.357, 12.577], [3.12, 4.274, 8.312], [8.546, 5.795, 5.396], [5.979, 2.539, 10.99], [6.201, 9.286, 12.198], [1.636, 7.568, 6.114], [8.199, 7.886, 11.549], [5.764, 4.244, 8.287], [7.276, 3.231, 10.141], [1.372, 3.169, 11.829], [8.265, 1.59, 6.223], [3.914, 8.319, 9.055], [0.56, 6.735, 10.393], [4.649, 3.112, 10.244], [7.802, 9.994, 9.973], [0.289, 7.352, 5.188], [3.415, 0.221, 6.048], [9.747, 5.896, 10.832], [2.529, 8.712, 9.703], [9.588, 9.929, 8.052], [7.652, 5.567, 12.446], [10.293, 3.283, 11.98], [0.341, 9.664, 13.199], [7.849, 1.303, 7.802], [10.303, 8.498, 8.101], [2.657, 5.803, 8.362], [1.405, 5.86, 9.374], [7.112, 9.356, 7.42], [8.732, 4.411, 6.214], [4.313, 8.902, 7.598], [8.168, 8.371, 5.186], [1.022, 1.72, 9.343], [4.176, 1.178, 14.36], [10.469, 8.091, 9.683], [4.19, 2.051, 7.738], [7.878, 3.098, 5.722], [3.63, 9.928, 18.609], [5.867, 3.3, 19.151], [0.72, 6.054, 19.765], [9.21, 6.35, 17.881], [0.742, 4.25, 23.812], [4.046, 0.842, 20.148], [4.244, 4.25, 23.813], [0.743, 9.499, 23.813], [9.495, 1.841, 21.803], [9.873, 9.372, 18.803], [2.289, 1.166, 18.051], [7.743, 9.498, 23.812], [8.592, 2.203, 15.968], [4.636, 4.628, 18.315], [6.142, 7.079, 19.69], [4.245, 9.498, 23.813], [2.627, 6.996, 19.453], [5.994, 9.816, 21.993], [5.992, 1.843, 21.804], [9.495, 9.815, 21.992], [7.826, 6.008, 20.222], [4.435, 8.304, 19.485], [2.434, 2.892, 16.73], [2.493, 8.348, 23.384], [4.24, 7.058, 23.75], [1.981, 8.713, 18.753], [9.494, 3.099, 23.386], [1.145, 8.099, 15.911], [4.244, 5.684, 22.283], [7.746, 4.249, 23.814], [7.746, 7.057, 23.753], [4.245, 1.809, 23.76], [9.22, 7.531, 19.536], [2.493, 4.568, 21.994], [4.31, 5.766, 20.11], [7.479, 8.441, 19.418], [9.495, 4.563, 21.991], [5.994, 3.098, 23.386], [9.495, 8.348, 23.384], [5.443, 0.299, 18.001], [0.744, 7.057, 23.757], [4.245, 0.436, 22.287], [2.488, 7.094, 21.799], [2.84, 3.666, 18.786], [0.745, 1.808, 23.759], [0.934, 4.163, 16.875], [7.677, 5.478, 16.436], [9.618, 0.805, 19.364], [2.496, 1.846, 21.805], [4.426, 3.362, 16.775], [10.294, 4.587, 18.363], [2.494, 3.1, 23.388], [7.749, 0.76, 20.088], [6.745, 1.639, 15.695], [2.06, 2.165, 19.823], [5.995, 4.566, 21.995], [5.995, 7.092, 21.801], [5.939, 1.465, 19.594], [3.271, 6.257, 17.682], [0.192, 2.897, 19.452], [9.684, 1.213, 17.418], [7.745, 0.434, 22.286], [0.743, 5.685, 22.283], [0.892, 0.522, 20.24], [8.163, 6.975, 15.191], [7.744, 1.807, 23.755], [0.745, 0.436, 22.286], [6.215, 5.941, 17.927], [7.746, 5.683, 22.284], [9.497, 7.091, 21.801], [5.994, 8.349, 23.383], [2.495, 9.82, 21.996], [1.739, 1.292, 15.474], [2.079, 4.59, 12.256], [3.215, 7.475, 15.808], [2.978, 6.595, 13.873], [0.826, 9.987, 16.85], [9.392, 1.688, 14.125], [3.392, 9.575, 16.648], [5.968, 5.346, 15.221], [1.602, 9.697, 11.307], [8.498, 3.58, 12.864], [8.151, 3.943, 14.969], [6.374, 7.015, 13.893], [8.628, 3.826, 17.426], [3.574, 10.144, 11.906], [6.305, 2.947, 12.544], [1.952, 1.911, 12.783], [5.37, 3.234, 14.699], [5.205, 8.304, 15.109], [10.119, 7.791, 14.568], [5.271, 10.352, 15.748]]}, "structure_after_r2SCAN": {"cell_angstrom": [10.5, 10.5, 29.0], "elements": "Si O Si O O O O O O Si O O O O Si Si O Si O Si O O O O Si O Si Si O O Si O O Si Si Si O O O Si O Si O O O Si Si Si Si O O O O O O O O O O O Si Si O O Si O O Si O O O O Hf O O O O O O O O O O O Hf Hf Hf O Hf O O O O O Hf Hf O O Hf O Hf O O O Hf O O O O Hf Hf O O Hf O O O O Hf Hf O O Hf Hf O O Hf O O Hf O O O Hf Hf O O O Hf O Hf O Hf O O O Tm O Gd O O O Tm Tm O Gd O O O O Gd O Tm Gd", "tags": "11101010110010101110000110000110000010011010110111100110111000100001110011112122211211121222111221212222121122212221211121121112211112211221222211111111111111111111", "positions_angstrom": [[5.006, 10.011, 11.181], [0.332, 0.703, 10.318], [2.734, 1.813, 14.012], [9.895, 1.526, 6.115], [5.76, 0.904, 10.717], [2.95, 8.216, 5.393], [3.009, 3.365, 14.501], [3.954, 6.67, 8.817], [9.429, 9.84, 15.097], [9.625, 0.09, 13.664], [7.539, 0.433, 5.346], [5.524, 9.154, 5.318], [1.428, 7.164, 11.717], [8.316, 4.594, 7.758], [7.681, 9.433, 11.473], [4.426, 3.384, 8.641], [0.629, 5.939, 13.816], [7.217, 4.459, 8.938], [1.953, 2.726, 10.206], [0.412, 2.685, 6.658], [1.203, 8.597, 7.304], [1.874, 0.763, 8.282], [1.94, 2.366, 6.241], [7.335, 5.883, 9.749], [8.192, 6.285, 11.059], [10.326, 4.081, 6.093], [7.068, 9.426, 5.788], [8.041, 10.284, 8.387], [0.317, 2.795, 8.287], [5.105, 8.881, 10.008], [1.939, 5.991, 12.89], [9.375, 7.399, 7.338], [2.1, 6.208, 6.887], [9.219, 7.242, 5.721], [4.06, 9.236, 6.047], [2.875, 1.327, 7.092], [8.461, 10.349, 12.529], [3.12, 4.274, 8.312], [8.546, 5.795, 5.396], [6.013, 2.5, 10.896], [6.182, 9.355, 12.181], [1.636, 7.568, 6.114], [8.104, 7.85, 11.583], [5.764, 4.244, 8.287], [7.318, 3.23, 10.094], [1.485, 3.196, 11.682], [8.265, 1.59, 6.223], [3.924, 8.304, 9.039], [0.57, 6.756, 10.384], [4.671, 3.134, 10.243], [7.806, 9.954, 9.958], [0.289, 7.352, 5.188], [3.415, 0.221, 6.048], [9.746, 5.94, 10.836], [2.538, 8.71, 9.677], [9.588, 9.929, 8.052], [7.628, 5.467, 12.319], [10.412, 3.358, 11.831], [0.357, 9.692, 13.059], [7.849, 1.303, 7.802], [10.303, 8.498, 8.101], [2.657, 5.803, 8.362], [1.401, 5.87, 9.37], [7.112, 9.356, 7.42], [8.732, 4.411, 6.214], [4.313, 8.902, 7.598], [8.168, 8.371, 5.186], [1.018, 1.728, 9.309], [4.235, 1.199, 14.188], [10.471, 8.114, 9.689], [4.19, 2.051, 7.738], [7.878, 3.098, 5.722], [3.64, 10.04, 18.317], [5.849, 3.407, 18.859], [0.737, 6.153, 19.495], [9.261, 6.447, 17.57], [0.749, 4.391, 23.471], [4.055, 0.964, 19.846], [4.251, 4.392, 23.471], [0.75, 9.64, 23.472], [9.502, 1.982, 21.462], [9.882, 9.481, 18.571], [2.345, 1.275, 17.771], [7.75, 9.639, 23.471], [8.65, 2.352, 15.795], [4.626, 4.736, 18.028], [6.14, 7.198, 19.348], [4.252, 9.64, 23.471], [2.641, 7.114, 19.161], [6.001, 9.957, 21.652], [5.999, 1.984, 21.462], [9.502, 9.957, 21.651], [7.825, 6.151, 19.904], [4.427, 8.407, 19.193], [2.428, 2.97, 16.454], [2.5, 8.49, 23.042], [4.247, 7.2, 23.409], [1.99, 8.818, 18.461], [9.502, 3.24, 23.044], [1.21, 8.158, 15.625], [4.251, 5.825, 21.941], [7.753, 4.39, 23.472], [7.753, 7.198, 23.412], [4.252, 1.95, 23.418], [9.211, 7.639, 19.198], [2.5, 4.709, 21.653], [4.315, 5.876, 19.809], [7.473, 8.52, 18.963], [9.502, 4.704, 21.649], [6.001, 3.24, 23.045], [9.502, 8.489, 23.043], [5.453, 0.378, 17.751], [0.751, 7.198, 23.416], [4.252, 0.578, 21.946], [2.495, 7.236, 21.458], [2.809, 3.809, 18.492], [0.752, 1.949, 23.417], [0.884, 4.182, 16.583], [7.707, 5.562, 16.177], [9.626, 0.918, 19.11], [2.503, 1.987, 21.464], [4.4, 3.447, 16.543], [10.322, 4.684, 18.096], [2.501, 3.242, 23.046], [7.748, 0.882, 19.781], [6.825, 1.758, 15.565], [2.076, 2.288, 19.502], [6.002, 4.707, 21.654], [6.002, 7.233, 21.46], [5.941, 1.581, 19.297], [3.274, 6.346, 17.42], [0.206, 3.006, 19.172], [9.709, 1.318, 17.191], [7.752, 0.575, 21.944], [0.75, 5.827, 21.942], [0.92, 0.649, 19.922], [8.182, 6.997, 14.896], [7.751, 1.948, 23.414], [0.752, 0.577, 21.945], [6.212, 6.03, 17.649], [7.753, 5.824, 21.942], [9.504, 7.232, 21.46], [6.001, 8.49, 23.042], [2.502, 9.961, 21.654], [1.758, 1.33, 15.246], [2.236, 4.603, 12.071], [3.272, 7.55, 15.576], [3.263, 6.575, 13.624], [0.833, 10.032, 16.626], [9.443, 1.702, 13.989], [3.445, 9.654, 16.385], [6.0, 5.383, 15.042], [1.609, 9.772, 11.226], [8.562, 3.511, 12.658], [8.218, 4.024, 14.747], [6.293, 7.026, 13.631], [8.634, 3.93, 17.229], [3.593, 10.17, 11.851], [6.378, 2.829, 12.442], [2.012, 1.891, 12.586], [5.426, 3.279, 14.519], [5.271, 8.297, 14.987], [10.183, 7.753, 14.303], [5.409, 10.376, 15.526]]}, "notes_on_the_results": {"known_limit": "Where our DFT code holds a lanthanide's 4f shell in the core, it uses pslibrary's PAW files with an added f projector. That projector was set by agreement with VASP, so a repeat in VASP isn't wholly independent. "}, "run_times": ["melt and quench of 2 cells with the learned potential PET-MAD, 64 runs (164 atoms): 3,252 to 5,712 s each on 4 vCPUs (AMD EPYC, Intel Xeon).", "r²SCAN relaxation in VASP, 128 runs (164 atoms): 1,380 to 11,804 s each on 16 vCPUs (AMD EPYC, Intel Xeon).", "HSE06 single point in VASP, 4 runs (164 atoms): 1,364 to 2,276 s each on 16 vCPUs (AMD EPYC)."]}